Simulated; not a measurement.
{"material": "amorphous SiO₂/largely crystalline HfO₂ with an oxide layer of 75% Zr and 25% Nb", "family": "dipole layers between amorphous silica and largely crystalline hafnia", "design": {"dopant": "Nb", "codopant": "Zr", "share": 75}, "added_cations_1e14_per_cm2": {"Nb": 1.81, "Zr": 5.44}, "method": "Learned potentials made this structure. NEP89 quenched the two films, and PET-MAD relaxed them, and then, with every mass set to 25 u, melted the middle of the stack at 5000 K, held it at 3200 K for 4.5 ps, cooled it to 1400 K in 9 ps and then to 100 K, and relaxed it. r²SCAN at 500 eV (PAW, Γ point, dipole correction) then relaxed it for up to 12 steps, towards 0.12 eV/Å. Atoms tagged 0 stayed where the potentials put them, and those tagged 2 moved as one body. The undoped stacks' and crystalline oxides' values were calculated beforehand in the DFT code, with the same PAW files. A threshold shift is the vacuum step of a blank, which is the same stack with a layer of HfO₂, less this stack's.", "check_against_measurements": "This method missed its check: for six elements, differences between mean shifts were 0.32 V off, where 0.25 was allowed and predicting no change gives 0.44. That supports a large change's direction, and not its size. The other quantities are unchecked. No measured shift was compared for Nb. No measured shift was compared for Zr.", "limits": "There is no silicon channel, gate metal or fixed charge, and the layer was put at the interface by hand. The potentials have no explicit long-range electrostatics. PET-MAD's energies favour large dipoles more than r²SCAN's do, so it probably exaggerates differences between layers. The slab's free faces can set its gap. The melt's height is fixed by an assumed volume for each oxide, which the added thickness mostly repeats.", "note": "This is one small glass. Its step scatters from glass to glass by 0.6 to 1.2 V, depending on the layer, so only the mean of many is a prediction. A state's shares are as the DFT code divides it among the atoms, and another division would give other shares.", "zero_of_the_shifts": "The blank only adds HfO₂ to HfO₂, which should shift nothing, yet its vacuum step lies 0.26 ± 0.05 V from that of the stack with no layer, for an unknown cause. So the zero of these shifts is unsure by about that much, and those from the blank were mostly more negative than the measured ones. This layer's mean shift is negative from the blank and positive from the stack with no layer, so the calculation doesn't show which way it moves a threshold.", "threshold_shift_of_all_cells_V": {"mean": -0.087, "standard_error": 0.065, "cells": 128, "mean_from_the_stack_with_no_layer": 0.178}, "r2SCAN": {"vacuum_step_hafnia_less_silica_eV": -2.524, "slab_gap_eV": 2.882, "highest_filled_state_shares": {"O": 0.95, "Si": 0.03, "Hf": 0.01, "Zr": 0.01, "Nb": 0.0}, "lowest_empty_state_shares": {"O": 0.3, "Si": 0.0, "Hf": 0.05, "Zr": 0.01, "Nb": 0.64}, "threshold_shift_V": 0.596, "largest_force_left_eV_per_angstrom": 0.115, "dopants": {"Nb": {"effective_coordination_number": 5.33, "oxygen_bond_angstrom": 1.952, "share_of_its_oxygens_on_Si": 0.09, "share_of_its_oxygens_on_Hf": 0.82}, "Zr": {"effective_coordination_number": 5.24, "oxygen_bond_angstrom": 2.085, "share_of_its_oxygens_on_Si": 0.32, "share_of_its_oxygens_on_Hf": 0.64}}, "Si_O_Si_bridges": 41, "oxygens_on_one_Si": 14, "O_O_bonds": 0}, "structure_from_the_learned_potentials": {"cell_angstrom": [10.5, 10.5, 29.0], "elements": "O O O O Si O O Si Si Si O O Si O O O O Si Si O O O O O Si Si O Si O O O O O Si Si Si O Si Si Si Si O O O O O O Si O O O O O O O O O O Si Si Si O O Si O O Si O O O Si O O O O O Hf O O Hf O O O O Hf O O O O O O O Hf O Hf O Hf O O Hf O O Hf Hf Hf Hf O Hf Hf O O Hf O O Hf O O O O O O Hf Hf O Hf O O O O O Hf Hf Hf O O Hf O Hf O O Hf O O O Zr O Nb O O Zr O O Nb O O O O O O Zr O O O O O O Zr Zr Zr", "tags": "1011010000011000100100010110010101111111100011011001010111101110100100012111122221221221111122111222111211122112121221212111211212122222122112221111111111111111111111111", "positions_angstrom": [[3.092, 9.303, 18.399], [8.428, 9.501, 7.242], [1.247, 2.474, 9.426], [3.748, 7.463, 16.288], [6.46, 1.243, 5.765], [6.133, 6.786, 11.493], [7.334, 5.438, 5.482], [0.918, 10.482, 6.279], [5.293, 10.36, 8.01], [8.407, 6.592, 5.94], [3.147, 2.494, 5.848], [6.895, 4.272, 11.626], [7.228, 7.901, 11.103], [2.041, 4.934, 5.818], [6.105, 4.55, 7.732], [6.341, 0.931, 7.358], [5.091, 0.072, 9.587], [0.314, 2.493, 8.092], [7.405, 8.448, 7.937], [4.297, 5.029, 12.387], [0.814, 1.424, 7.002], [8.409, 8.034, 5.11], [5.873, 8.886, 7.549], [4.963, 5.185, 9.939], [0.693, 5.272, 6.686], [4.935, 1.494, 10.383], [5.784, 1.293, 11.746], [3.574, 0.929, 5.893], [9.287, 2.164, 8.485], [5.336, 2.686, 9.379], [3.861, 0.274, 7.369], [3.441, 1.87, 10.831], [2.281, 0.068, 5.381], [0.815, 9.661, 9.111], [4.617, 4.221, 19.301], [9.867, 6.344, 11.628], [8.083, 0.626, 12.905], [1.106, 6.585, 9.511], [9.036, 1.379, 9.894], [8.333, 3.667, 12.092], [4.8, 7.293, 14.946], [7.872, 6.982, 7.433], [10.147, 10.115, 5.331], [5.003, 0.852, 5.095], [6.694, 9.235, 11.826], [0.786, 8.183, 9.685], [0.218, 3.897, 7.351], [7.076, 0.292, 11.727], [1.224, 1.324, 11.869], [9.927, 5.966, 5.915], [1.153, 6.205, 7.914], [5.807, 8.69, 18.048], [7.592, 0.254, 5.105], [3.761, 7.32, 13.718], [3.555, 4.084, 7.859], [7.689, 0.576, 10.222], [5.761, 8.591, 14.939], [8.996, 2.583, 11.051], [1.967, 1.405, 10.426], [6.264, 4.364, 6.1], [5.573, 5.267, 11.44], [10.119, 0.125, 9.727], [10.228, 5.919, 10.097], [4.898, 4.13, 8.772], [2.106, 10.47, 9.687], [6.743, 2.852, 5.65], [3.355, 4.049, 6.233], [2.339, 6.227, 10.498], [0.94, 9.397, 7.483], [4.732, 4.597, 5.545], [8.635, 9.6, 5.632], [7.443, 8.285, 9.539], [4.473, 9.547, 22.089], [0.797, 4.387, 16.502], [0.646, 6.834, 12.437], [3.223, 4.235, 20.157], [9.407, 4.402, 18.339], [7.242, 0.801, 23.849], [1.944, 9.546, 21.883], [0.702, 2.548, 23.471], [7.242, 7.803, 23.861], [0.042, 2.637, 18.354], [7.241, 4.296, 23.855], [4.798, 4.302, 23.898], [8.797, 1.397, 14.563], [4.798, 7.796, 23.9], [4.477, 2.55, 22.084], [8.238, 7.831, 20.012], [8.39, 4.478, 20.178], [0.404, 0.89, 19.955], [10.485, 6.27, 18.035], [0.432, 7.92, 19.995], [5.947, 2.548, 23.478], [9.72, 9.547, 22.092], [6.869, 6.006, 19.855], [5.858, 4.198, 20.383], [1.113, 2.329, 16.465], [4.8, 0.8, 23.9], [7.193, 6.056, 21.9], [5.945, 9.547, 23.481], [5.052, 2.846, 18.532], [2.997, 7.706, 20.298], [6.783, 2.334, 19.817], [0.696, 6.048, 23.474], [1.548, 2.66, 19.788], [3.872, 1.044, 18.228], [8.2, 0.769, 20.271], [3.359, 7.798, 22.369], [5.941, 6.049, 23.481], [8.778, 4.399, 16.298], [8.317, 3.232, 13.668], [8.606, 7.8, 22.382], [2.628, 6.202, 18.215], [7.191, 9.549, 21.896], [1.438, 6.241, 19.829], [4.476, 6.05, 22.081], [10.054, 4.302, 23.902], [8.09, 2.522, 18.378], [1.995, 7.801, 23.847], [5.665, 7.678, 20.206], [9.722, 6.051, 22.088], [4.224, 7.571, 18.654], [1.56, 9.621, 19.758], [2.952, 0.883, 20.119], [3.362, 4.299, 22.366], [2.486, 9.869, 14.144], [8.968, 6.251, 14.541], [1.948, 2.55, 21.883], [0.548, 4.446, 19.893], [1.995, 4.295, 23.84], [6.768, 9.445, 19.767], [3.364, 0.798, 22.366], [8.61, 4.3, 22.381], [10.055, 0.799, 23.901], [9.724, 2.552, 22.088], [0.7, 9.546, 23.473], [7.981, 9.994, 18.159], [8.612, 0.799, 22.378], [1.995, 0.796, 23.837], [2.406, 1.915, 14.928], [1.724, 6.274, 16.4], [1.946, 6.054, 21.887], [10.053, 7.796, 23.905], [7.197, 2.554, 21.894], [9.346, 7.986, 18.243], [1.167, 8.134, 16.31], [9.447, 0.894, 18.492], [1.616, 5.534, 14.443], [10.46, 9.662, 18.348], [2.589, 6.182, 12.592], [10.372, 0.094, 14.214], [2.592, 2.701, 18.056], [1.448, 0.85, 13.711], [1.986, 0.535, 17.146], [5.763, 6.027, 15.25], [8.151, 8.036, 16.553], [4.595, 0.061, 16.621], [9.801, 1.156, 16.625], [0.081, 2.602, 14.598], [2.7, 9.467, 16.117], [8.642, 7.382, 11.684], [7.296, 0.832, 15.676], [5.635, 0.628, 19.517], [7.872, 5.946, 18.11], [9.474, 4.862, 12.302], [5.095, 5.622, 18.593], [6.564, 9.69, 16.379], [7.653, 6.139, 15.951], [10.082, 4.623, 14.6]]}, "structure_after_r2SCAN": {"cell_angstrom": [10.5, 10.5, 29.0], "elements": "O O O O Si O O Si Si Si O O Si O O O O Si Si O O O O O Si Si O Si O O O O O Si Si Si O Si Si Si Si O O O O O O Si O O O O O O O O O O Si Si Si O O Si O O Si O O O Si O O O O O Hf O O Hf O O O O Hf O O O O O O O Hf O Hf O Hf O O Hf O O Hf Hf Hf Hf O Hf Hf O O Hf O O Hf O O O O O O Hf Hf O Hf O O O O O Hf Hf Hf O O Hf O Hf O O Hf O O O Zr O Nb O O Zr O O Nb O O O O O O Zr O O O O O O Zr Zr Zr", "tags": "1011010000011000100100010110010101111111100011011001010111101110100100012111122221221221111122111222111211122112121221212111211212122222122112221111111111111111111111111", "positions_angstrom": [[2.835, 9.308, 18.241], [8.428, 9.501, 7.242], [1.288, 2.492, 9.393], [3.538, 7.446, 16.179], [6.46, 1.243, 5.765], [6.022, 6.772, 11.513], [7.334, 5.438, 5.482], [0.918, 10.482, 6.279], [5.293, 10.36, 8.01], [8.407, 6.592, 5.94], [3.147, 2.494, 5.848], [6.783, 4.256, 11.556], [7.134, 7.856, 11.085], [2.041, 4.934, 5.818], [6.105, 4.55, 7.732], [6.341, 0.931, 7.358], [5.074, 0.074, 9.588], [0.314, 2.493, 8.092], [7.405, 8.448, 7.937], [4.208, 4.965, 12.367], [0.814, 1.424, 7.002], [8.409, 8.034, 5.11], [5.873, 8.886, 7.549], [4.885, 5.213, 9.914], [0.693, 5.272, 6.686], [4.934, 1.488, 10.392], [5.846, 1.29, 11.719], [3.574, 0.929, 5.893], [9.287, 2.164, 8.485], [5.32, 2.696, 9.406], [3.861, 0.274, 7.369], [3.44, 1.828, 10.881], [2.281, 0.068, 5.381], [0.816, 9.646, 9.105], [4.327, 4.238, 19.16], [9.754, 6.29, 11.572], [8.196, 0.495, 12.733], [1.039, 6.569, 9.494], [9.0, 1.326, 9.843], [8.198, 3.613, 12.0], [4.577, 7.261, 14.833], [7.872, 6.982, 7.433], [10.147, 10.115, 5.331], [5.003, 0.852, 5.095], [6.614, 9.203, 11.794], [0.782, 8.17, 9.695], [0.218, 3.897, 7.351], [7.083, 0.225, 11.629], [1.148, 1.414, 11.803], [9.927, 5.966, 5.915], [1.153, 6.205, 7.914], [5.567, 8.664, 17.913], [7.592, 0.254, 5.105], [3.532, 7.298, 13.615], [3.555, 4.084, 7.859], [7.664, 0.483, 10.11], [5.535, 8.555, 14.815], [8.874, 2.533, 10.988], [1.967, 1.415, 10.401], [6.264, 4.364, 6.1], [5.47, 5.254, 11.418], [10.112, 0.106, 9.702], [10.138, 5.913, 10.04], [4.898, 4.13, 8.772], [2.094, 10.464, 9.696], [6.743, 2.852, 5.65], [3.355, 4.049, 6.233], [2.246, 6.139, 10.485], [0.94, 9.397, 7.483], [4.732, 4.597, 5.545], [8.635, 9.6, 5.632], [7.395, 8.239, 9.536], [4.138, 9.563, 21.935], [0.499, 4.404, 16.428], [0.517, 6.76, 12.406], [2.928, 4.249, 20.01], [9.147, 4.406, 18.157], [6.907, 0.817, 23.695], [1.609, 9.561, 21.729], [0.367, 2.563, 23.318], [6.906, 7.819, 23.707], [-0.229, 2.639, 18.222], [6.906, 4.312, 23.701], [4.463, 4.317, 23.744], [8.725, 1.322, 14.416], [4.463, 7.811, 23.746], [4.142, 2.565, 21.93], [7.924, 7.84, 19.888], [8.058, 4.441, 20.016], [0.107, 0.884, 19.799], [10.226, 6.32, 17.88], [0.113, 7.953, 19.856], [5.612, 2.564, 23.324], [9.385, 9.563, 21.938], [6.578, 6.02, 19.698], [5.543, 4.222, 20.262], [0.914, 2.35, 16.344], [4.465, 0.816, 23.746], [6.858, 6.072, 21.746], [5.61, 9.563, 23.327], [4.781, 2.871, 18.392], [2.674, 7.73, 20.144], [6.523, 2.383, 19.65], [0.361, 6.064, 23.32], [1.259, 2.676, 19.639], [3.625, 1.061, 18.084], [7.908, 0.8, 20.121], [3.024, 7.813, 22.215], [5.606, 6.064, 23.327], [8.509, 4.384, 16.157], [8.163, 3.148, 13.564], [8.271, 7.815, 22.228], [2.356, 6.216, 18.085], [6.856, 9.565, 21.742], [1.126, 6.273, 19.666], [4.141, 6.066, 21.927], [9.719, 4.317, 23.748], [7.818, 2.513, 18.198], [1.66, 7.817, 23.693], [5.349, 7.689, 20.086], [9.387, 6.067, 21.934], [3.952, 7.583, 18.519], [1.278, 9.625, 19.584], [2.652, 0.891, 19.965], [3.027, 4.315, 22.212], [2.565, 10.036, 14.042], [8.777, 6.254, 14.439], [1.613, 2.566, 21.729], [0.25, 4.47, 19.729], [1.66, 4.31, 23.686], [6.466, 9.458, 19.621], [3.028, 0.814, 22.212], [8.274, 4.316, 22.227], [9.72, 0.815, 23.747], [9.389, 2.567, 21.934], [0.365, 9.561, 23.319], [7.727, 9.983, 18.03], [8.277, 0.815, 22.224], [1.66, 0.812, 23.683], [2.306, 2.107, 14.868], [1.483, 6.273, 16.258], [1.61, 6.07, 21.733], [9.718, 7.812, 23.751], [6.862, 2.569, 21.74], [9.047, 8.01, 18.12], [0.988, 8.135, 16.068], [9.186, 0.893, 18.337], [1.438, 5.436, 14.37], [10.222, 9.663, 18.145], [2.448, 6.047, 12.531], [10.453, 0.13, 14.222], [2.327, 2.728, 17.934], [1.457, 0.972, 13.634], [1.792, 0.554, 16.977], [5.525, 5.984, 15.126], [7.909, 8.03, 16.412], [4.408, 0.084, 16.516], [9.579, 1.179, 16.497], [-0.056, 2.62, 14.47], [2.506, 9.457, 15.961], [8.536, 7.319, 11.669], [7.168, 0.721, 15.431], [5.362, 0.651, 19.366], [7.622, 5.966, 17.972], [9.354, 4.798, 12.229], [4.82, 5.632, 18.45], [6.321, 9.686, 16.222], [7.414, 6.136, 15.804], [9.863, 4.606, 14.479]]}, "run_times": ["melt and quench of 2 cells with the learned potential PET-MAD, 64 runs (169 atoms): 2,537 to 5,374 s each on 4 vCPUs (AMD EPYC, Intel Xeon).", "r²SCAN relaxation, 128 runs (169 atoms): 93 to 1,081 s each on 16 vCPUs (AMD EPYC, Intel Xeon).", "HSE06 single point, 4 runs (169 atoms): 486 to 819 s each on 16 vCPUs (AMD EPYC, Intel Xeon)."]}